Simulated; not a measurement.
{"formula": "Sr3NbO6", "space_group": "P2_1/c", "property": "magnetic ground state among collinear orders", "method": {"name": "r²SCAN", "program": "dft", "known_error": "On oxides and halides that come out as metals without a U in our tests, it told rightly whether a magnet has a net moment or is an antiferromagnet in 25 of 44, and gave moments to 32 of 38 that have no magnetic order. Its competing phases and elements may have used one too. Put on one zero, their energies agreed within 0.13 meV per atom in nine of ten, but about one magnetic run in fifty ended in another state."}, "notes": ["The moments are spins alone, and a site's is that within a sphere whose radius is about 0.4 of its atom's shortest bond.", "A label such as O1 counts that element's sites, in the structure's order.", "Without a U, r²SCAN can turn an insulating oxide or halide with moments into a metal.", "r²SCAN can give a metal moments that are too large, or that the real one lacks, and can choose the wrong order."], "caution": "Some of these results are doubtful; see the notes after them.", "structure": {"cell": {"a": 5.885, "b": 6.162, "c": 10.211, "beta": 124.61}, "sites": [["Sr", "2a", 0, 0, 0], ["Sr", "4e", 0.2222, 0.0544, 0.7414], ["Nb", "2d", 0.5, 0, 0.5], ["O", "4e", 0.1797, 0.1767, 0.4521], ["O", "4e", 0.258, 0.7353, 0.4289], ["O", "4e", 0.3923, 0.054, 0.2791]], "relaxed_in": "r²SCAN", "starting_structure": "a calculated one from the Alexandria database"}, "values": {"magnetic_order": "ferromagnetic", "kind_of_order_is_decided_in_this_method": false, "net_moment_μB_per_formula_unit": 1.0, "magnetisation_T": 0.076, "site_moments_μB": {"Nb": -0.03, "O1": 0.04, "O2": 0.24, "O3": 0.22}, "spin_polarisation_at_fermi_level_percent": -99, "whole_band_gap_of_the_insulating_spin_eV": 4.47, "list_of_orders": [{"order": "parallel spins", "energy_meV_per_magnetic_atom": 0}, {"order": "spins opposed in all of the O2–O3 pairs at 3.34 Å, all of the O3–O3 pairs at 3.51 Å, none of the O2–O2 pairs at 3.73 Å and all at 4.41 Å", "energy_meV_per_magnetic_atom": 1.7}, {"order": "spins opposed in none of the O2–O3 pairs at 3.34 Å, all of the O3–O3 pairs at 3.51 Å, none of the O2–O2 pairs at 3.73 Å and none at 4.41 Å", "energy_meV_per_magnetic_atom": 2.9}]}, "ground_state": {"method": "r²SCAN", "program": "dft", "energy_above_hull_meV_per_atom": 93}, "notes_on_the_results": {"notes": ["By their coarse meshes of k-points, the list's energies can be several meV off.", "The polarisation is averaged over about 0.1 eV, and is negative since it favours the minority spin.", "The magnetic order is undecided, since the lowest states are too close to rank with confidence. One of them has opposed spins and no net moment, and the values are for another.", "This is the lowest state found from 53 collinear starts. The list's distances and energies, per magnetic atom, are from rougher runs with fewer k-points, on the structure relaxed from parallel spins. With the full k-points, and relaxed only where that promised a gain, the best other state lies 1.8 meV per magnetic atom higher. The list leaves out further states, from +3.0 up. The atoms that count as magnetic here are 2/3 of the O.", "It is a half-metal, with its gap in the majority spin."]}}